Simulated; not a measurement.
{"formula": "Sr4Pt4Si", "space_group": "P4_2/n", "property": "Bader charges", "method": {"name": "r²SCAN, with Bader's analysis of the density", "program": "our DFT code", "known_error": "In our tests on over 100 crystals, our DFT code's and VASP's mean charges of an element differed by 0.01 e in the median, and by about 0.3 e at most, in perchlorates, where our DFT code's match a calculation with all the electrons."}, "notes": ["A Bader charge is not an oxidation state: in a salt it's usually smaller, and in an alloy it also counts how the atoms share the space.", "Our own script averages the atoms' charges, and gives any maximum of the density on a bond between two like atoms of a non-metal or metalloid to those atoms.", "Electrons between the atoms, as in an electride, count as an atom's unless the density has a maximum there.", "The values leave out spin–orbit coupling."], "structure": {"origin_choice": 2, "cell": {"a": 8.726, "c": 6.146}, "sites": [["Sr", "8g", 0.0366, 0.6828, 0.1087], ["Pt", "8g", 0.0353, 0.3665, 0.4022], ["Si", "2a", 0.25, 0.25, 0.25]], "relaxed_in": "r²SCAN", "starting_structure": "a calculated one from the Alexandria database"}, "values": {"mean_charges_e": {"Sr": 1.35, "Pt": -1.71, "Si": 1.46}, "mean_basin_volumes_Å3": {"Sr": 20.5, "Pt": 35.2, "Si": 11.3}}, "ground_state": {"method": "r²SCAN", "program": "our DFT code", "energy_above_hull_meV_per_atom": 64, "magnetic_order": "none"}, "run_times": {"this_property": ["Our DFT code, r²SCAN single point with Bader charges (18 atoms, 180 k-points): 20 s on 16 vCPUs (Intel Xeon)."]}}